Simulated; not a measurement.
{"formula": "K2As2Se3S", "space_group": "P1", "property": "relaxed structure and formation energy", "method": {"name": "r²SCAN+rVV10", "program": "dft"}, "notes": ["The hull is built from a list of measured and predicted phases of these elements, in the same method. Most of those were relaxed by a learned potential and then loosely by DFT, which in a few left the potential's cell as it was.", "A label such as K1 counts that element's sites, in the structure's order.", "The formation energy is relative to bcc K, grey As, trigonal Se and orthorhombic S₈.", "Our list of phases has no other structure of this formula, so none was compared.", "The gap in r²SCAN+rVV10 is typically 20 to 30% too narrow, by our tests."], "caution": "Some of these results are doubtful; see the notes after them.", "structure": {"cell": {"a": 6.261, "b": 6.508, "c": 6.777, "alpha": 114.98, "beta": 101.86, "gamma": 97.65}, "sites": [["K", "1a", 0, 0, 0], ["K", "1a", 0.3648, 0.7229, 0.4339], ["As", "1a", 0.6141, 0.4465, -0.039], ["As", "1a", 0.7888, 0.3263, 0.4605], ["Se", "1a", 0.4254, 0.2761, 0.5396], ["Se", "1a", 0.5134, 0.1013, -0.0042], ["Se", "1a", 0.9811, 0.4596, 0.9047], ["S", "1a", 0.8615, 0.6683, 0.4709]], "relaxed_in": "r²SCAN+rVV10", "before_relaxation": {"source": "a calculated one from the Open Quantum Materials Database", "space_group": "P1", "cell": {"a": 6.537, "b": 6.706, "c": 6.902, "alpha": 110.04, "beta": 107.63, "gamma": 97.91}, "sites": [["K", "1a", 0, 0, 0], ["K", "1a", 0.3077, 0.7101, 0.5125], ["As", "1a", 0.5914, 0.4249, 0.0119], ["As", "1a", 0.736, 0.3105, 0.5144], ["Se", "1a", 0.3835, 0.2424, 0.5703], ["Se", "1a", 0.5292, 0.082, 0.057], ["Se", "1a", 0.9506, 0.4867, 0.9808], ["S", "1a", 0.7833, 0.6327, 0.4836]]}}, "values": {"formation_energy_eV_per_atom": -0.703, "energy_above_hull_meV_per_atom": 27, "cohesive_energy_eV_per_atom": 3.1, "band_gap_eV": 1.58, "gap_is_direct": false, "least_direct_gap_eV": 1.83, "density_g_per_cm3": 3.48, "volume_Å3_per_atom": 29.67, "magnetic_order": "none", "dimensions_of_bonding": 3, "is_polar": true, "nearest_neighbours_Å": {"As–S": 2.18, "As–Se": 2.37, "K–S": 3.15}, "neighbours": {"K1": "1 S at 3.16 Å, 5 Se at 3.20 to 3.59 Å and 2 As at 3.58 and 3.94 Å [2 more As at 4.07 to 4.16 Å]", "K2": "2 S at 3.15 and 3.20 Å, 4 Se at 3.31 to 3.43 Å and 1 As at 3.72 Å [1 more As at 3.97 Å]", "As1": "3 Se (1 at 2.37, 1 at 2.40 and 1 at 2.52 Å) and 2 K at 3.72 and 3.94 Å", "As2": "1 S at 2.18 Å, 2 Se at 2.45 and 2.70 Å and 1 K at 3.58 Å", "Se1": "2 As at 2.45 and 2.52 Å (92° apart) and 3 K (1 at 3.31, 1 at 3.32 and 1 at 3.59 Å)", "Se2": "1 As at 2.37 Å and 3 K (2 at 3.20 and 1 at 3.38 Å)", "Se3": "2 As at 2.40 and 2.70 Å (89° apart) and 3 K (1 at 3.28, 1 at 3.33 and 1 at 3.43 Å)", "S": "1 As at 2.18 Å and 3 K (1 at 3.15, 1 at 3.16 and 1 at 3.20 Å)"}, "lowest_mixture_of_other_formulas": [{"formula": "KAsSe2", "space_group": "Cc", "share_of_atoms": 0.75, "formation_energy_eV_per_atom": -0.713, "structure_is_from": "the Materials Project"}, {"formula": "KAsS2", "space_group": "Cc", "share_of_atoms": 0.25, "formation_energy_eV_per_atom": -0.784, "structure_is_by_analogy": true}], "energy_above_that_mixture_meV_per_atom": 27}, "notes_on_the_results": {"notes": ["DFT reaches this structure both by itself and after a learned potential has taken the relaxation's first steps. No distortion of lower symmetry was looked for, except any that an order of spins or orbitals brings, so the crystal may be unstable against one.", "The crystal's relaxation moved far from the starting structure.", "Through its 3 Se, As1 shares an edge with 1 As. Through its 2 Se and 1 S, As2 shares an edge with 1 As. That count leaves out K.", "No moments survive from a start with parallel spins.", "The band gap is indirect, from a point near k = (0.05, 0.34, −0.22) to a point near k = (0.48, −0.54, 0.37). The least direct gap lies at a point near k = (−0.53, 0.41, 0.26). Here k is in the reciprocal axes of the conventional cell."], "on_the_method": {"known_error": "On compounds with a large volume per atom in our tests, it missed measured formation enthalpies by 0.06 eV per atom and volumes by 1.7% on average. Its competing phases and elements may have used any of our builds. Put on one zero, their energies agreed within 0.13 meV per atom in nine of ten, but about one magnetic run in fifty ended in another state."}}, "run_times": {"relaxation_and_ground_state": ["The learned potential PET-MAD, first guess at the structure, which DFT may not use (8 atoms): 12 s on 4 vCPUs (AMD EPYC).", "r²SCAN+rVV10 single point, 2 runs (8 atoms, 48 k-points, spin-polarised): 44 to 45 s each on 4 vCPUs (Intel Xeon).", "r²SCAN+rVV10 single point (8 atoms, 180 k-points): 17 s on 16 vCPUs (Intel Xeon).", "r²SCAN+rVV10 relaxation, 4 runs (8 atoms): from 6 s (36 k-points, 2 steps) to 38 s (48 k-points, 14 steps) on 16 vCPUs (Intel Xeon), summing to 74 s.", "r²SCAN+rVV10 single point with band energies, 3 runs (8 atoms, 48 k-points): from 20 s (bands at 88 k-points) to 33 s (bands at 162 k-points) on 16 vCPUs (Intel Xeon), summing to 78 s.", "r²SCAN+rVV10 single point with band energies (8 atoms, 48 k-points, bands at 15 k-points): 24 s on 4 vCPUs (Intel Xeon).", "Together these used 53 vCPU-minutes."]}}